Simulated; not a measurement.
{"title": "The binding of Cu–B pairs in Ru", "host": {"structure": "hexagonal close-packed", "space_group": "P6_3/mmc (194)", "sites_in_the_supercell": 96, "its_shortest_side_Å": 10.8}, "method": "Plane-wave PAW DFT in VASP 6.6.1, at 0 K and with no zero-point energy, in one periodic supercell of the ideal crystal. The learned potential PET-MAD proposed starts, and r²SCAN relaxed them. PBEsol and RPBE are single points on those structures, scaled to each one's own volume, and might themselves prefer others. All three share r²SCAN's corrections for a denser k-mesh and for elastic images. Relaxations were at a fixed lattice, at 420 eV on a 3×3×2 shifted mesh. The pairs' began shaken, and any symmetry that they nearly ended with was then made exact. The guests' values are from final single points at 500 eV, on a 4×4×4 shifted mesh, with Gaussian smearing of 0.2 eV extrapolated to none. The denser mesh is 6×6×6 shifted, with r²SCAN's density held, so VASP warns of its stress and forces, which aren't used. The ratios of the host's axes are r²SCAN's in our DFT code, another code. The potential relaxed 35 placings of the pair, and r²SCAN 4 of those: the nearest few, and the potential's lowest. So a lower form, or a bound one further apart, can have been missed. Of the forms that the potential's lowest led to, 1 lay over 0.12 eV above r²SCAN's lowest at the relaxations' settings, and went no further. Sites are compared without the correction for images, with a replaced atom going to the bulk. No run with a guest had spin.", "definitions": "A binding energy is the total energy of the two lone guests' cells, less that of the pair's cell and the perfect one, so it's positive where they attract. It's corrected for each cell's elastic energy with its periodic images, by point dipoles in an anisotropic continuum, from r²SCAN's stresses and stiffness in all three methods. Each guest is on the site that r²SCAN found lowest for it alone, of those listed as tried, and may shift in a pair. Only the lowest place of each sort is given, and another, such as a second kind of void, can lie within 0.03 eV. The host lacks only the atoms that the guests replace. No further vacancy, antisite or third guest takes part, and nothing precipitates, though any of those may lie far lower. Spins are collinear, with no spin–orbit coupling. A relaxation volume is that by which the free crystal would swell, and a moment is that in the atom's own sphere. A guest's neighbours are the host's atoms up to 0.35 Å beyond its nearest. A lone guest's offset of under 0.1 Å from its site may only be left from a shaken start.", "lab_check": "Pairs of a substitutional and an interstitial guest missed our mark against measurements. For O with Ti, V and Ta in Nb, r²SCAN binds too weakly by 0.19, 0.14 and 0.24 eV (27, 25 and 80%), so its mean error is 37% of their mean binding, where the mark was 30%. The signs and the order are right. Those measurements (Lauf and Altstetter, Acta Metall. 27, 1979) rest on a model of trapping in alloys of a few per cent. No other host, and no interstitial but O, was checked.", "known_errors": "The cell's size is probably the largest error. Going from 108 to 256 atoms moved r²SCAN's binding energy of the closest pair by 0.004 eV (2%) for Al–Al in Cu and 0.005 (10%) for Cu–Cu in Al, but by 0.08 (48%) for Ti–O in Al, whose greatest fell by 0.06 (60%). So one of under about 0.1 eV may be the cell's, even where the methods agree. Relaxing at the coarser settings can leave 0.02 eV, which is 20% of a weak binding of 0.1 eV. In five cases, denser meshes moved r²SCAN's by up to 0.024 eV (at most 14% of a case's largest), and the other two methods', with the shared correction, by up to 0.04 (at most 42%). In two, a higher cutoff with harder datasets moved them by up to 0.008 eV (5%). Those tests moved a lone guest's relaxation volume by up to 1.3 Å³ (20%). A harder search with the same potential, from another seed, found no lower pair in 6 of 6 cases. All these tests were in Al or Cu, but for one of the self-consistent mesh in Mo. Halving the smearing moves a binding energy by 0.005 eV on average (5% of a weak one), and by up to 0.025. No second code has repeated these values.", "host's_volume_per_atom_Å³": {"r²SCAN": 13.56, "PBEsol": 13.33, "RPBE": 13.97}, "lone_guests_in_r²SCAN": {"Cu": {"site": "in place of Ru", "neighbours_Å": "6 Ru at 2.65, 6 Ru at 2.71", "off_its_site_Å": 0.0, "Bader_charge": 0.06, "relaxation_volume_Å³": -1.2, "principal_elastic_dipoles_eV": [-2.9, -2.9, -1.6]}, "B": {"site": "between the sites", "other_sites_tried_eV_above_it": {"off-centre in a vacancy of Ru": 1.06}, "neighbours_Å": "6 Ru at 2.02", "Bader_charge": -0.05, "relaxation_volume_Å³": 8.7, "principal_elastic_dipoles_eV": [17.8, 17.8, 19.6]}}, "pairs": [{"distance_Å": 1.94, "binding_energy_eV": {"r²SCAN": 0.237, "PBEsol": 0.246, "RPBE": 0.177}, "of_which_the_corrections_eV": {"for_images": -0.015, "to_the_densest_mesh": -0.022}, "r²SCAN": {"shared_neighbours": 2, "change_in_relaxation_volume_Å³": -0.6, "host's_largest_move_Å": 0.12, "Cu": {"neighbours_Å": "1 Ru at 2.52, 2 Ru at 2.59, 3 Ru at 2.65, 2 Ru at 2.74, 2 Ru at 2.85", "off_its_site_Å": 0.19, "Bader_charge": 0.11}, "B": {"neighbours_Å": "2 Ru at 2.01, 2 Ru at 2.02, 1 Ru at 2.11", "Bader_charge": -0.06}}}, {"distance_Å": 3.31, "binding_energy_eV": {"r²SCAN": 0.122, "PBEsol": 0.114, "RPBE": 0.111}, "of_which_the_corrections_eV": {"for_images": -0.011, "to_the_densest_mesh": -0.012}, "r²SCAN": {"shared_neighbours": 3, "change_in_relaxation_volume_Å³": -0.1, "host's_largest_move_Å": 0.14, "Cu": {"neighbours_Å": "2 Ru at 2.64, 4 Ru at 2.66, 2 Ru at 2.69, 2 Ru at 2.72, 2 Ru at 2.74", "off_its_site_Å": 0.03, "Bader_charge": 0.07}, "B": {"neighbours_Å": "2 Ru at 2.01, 1 Ru at 2.02, 3 Ru at 2.03", "Bader_charge": -0.05}}}, {"distance_Å": 4.49, "binding_energy_eV": {"r²SCAN": 0.052, "PBEsol": 0.043, "RPBE": 0.035}, "of_which_the_corrections_eV": {"for_images": -0.01, "to_the_densest_mesh": -0.013}, "r²SCAN": {"shared_neighbours": 1, "change_in_relaxation_volume_Å³": -0.2, "host's_largest_move_Å": 0.15, "Cu": {"neighbours_Å": "1 Ru at 2.56, 2 Ru at 2.61, 1 Ru at 2.63, 2 Ru at 2.68, 2 Ru at 2.69, 2 Ru at 2.71, 2 Ru at 2.75", "off_its_site_Å": 0.06, "Bader_charge": 0.06}, "B": {"neighbours_Å": "1 Ru at 2.00, 4 Ru at 2.02, 1 Ru at 2.05", "Bader_charge": -0.03}}}], "greatest_binding_energy_of_these_eV": {"r²SCAN": 0.237, "PBEsol": 0.246, "RPBE": 0.177}, "the_methods'_agreement": {"the_closest_form": "attracts in r²SCAN, PBEsol and RPBE", "each_method's_lowest_form": "attracts in r²SCAN, PBEsol and RPBE", "methods_that_prefer_another_form_than_r²SCAN's_by_over_0.02_eV": "none"}, "pairing_constant": {"about": "The number of pairs over the product of the lone guests' numbers, all three counted per host atom, in a dilute solution at equilibrium. It's summed over the listed forms that bind, each by its number of orientations, and has no vibrational or magnetic entropy, so it's good only to an order of magnitude at best. It's less sure where a lone guest rattles on its site, as F does in Cu, whose 24 orientations could as well count as one. The guests may not move fast enough to reach it.", "log10_at_100_°C": {"r²SCAN": 4.0, "PBEsol": 4.1, "RPBE": 3.2}, "log10_at_400_°C": {"r²SCAN": 2.6, "PBEsol": 2.7, "RPBE": 2.3}}, "atoms_near_r²SCAN's_lowest_pair_Å": "Cu 0.00 0.00 0.00; B 0.00 -1.63 -1.06; Ru 1.44 -2.58 -0.04; Ru -1.44 -2.58 -0.04; Ru 1.43 -0.92 -2.29; Ru -1.43 -0.92 -2.29; Ru 0.00 -3.36 -2.26; Ru 0.00 1.40 2.09; Ru -1.36 2.20 -0.09; Ru 1.36 2.20 -0.09; Ru 0.00 1.41 -2.24; Ru 1.35 -0.95 2.08; Ru -1.35 -0.95 2.08; Ru 2.74 -0.16 -0.08; Ru -2.74 -0.16 -0.08; Ru 0.00 -4.88 -0.08", "run_times": ["a reference's energy against its size, by r²SCAN in VASP (2 atoms): 155 s on 32 vCPUs (AMD EPYC).", "a reference's energy against its size, by PBEsol in VASP (2 atoms): 89 s on 32 vCPUs (AMD EPYC).", "a reference's energy against its size, by RPBE in VASP (2 atoms): 108 s on 32 vCPUs (AMD EPYC).", "a relaxation by r²SCAN at the quick settings, in VASP, 10 runs (96 to 97 atoms): 1,445 to 10,583 s each on 32 vCPUs (AMD EPYC, Intel Xeon).", "the strained host, for its stiffness, by r²SCAN in VASP, 6 runs (2 atoms): 556 to 1,048 s each on 32 vCPUs (AMD EPYC).", "tests of the perfect cell for a distortion and a moment, by r²SCAN in VASP (96 atoms): 9,716 s on 32 vCPUs (AMD EPYC).", "a single point by r²SCAN at the final settings, and on a denser mesh with its density held, in VASP, 7 runs (96 to 97 atoms): 3,997 to 15,293 s each on 32 vCPUs (AMD EPYC, Intel Xeon).", "a search with the learned potential PET-MAD, 6 runs: 57 to 138 s each on 8 vCPUs (AMD EPYC).", "a single point by PBEsol at the final settings, in VASP, 6 runs (96 to 97 atoms): 826 to 3,672 s each on 32 vCPUs (AMD EPYC, Intel Xeon).", "a single point by RPBE at the final settings, in VASP, 6 runs (96 to 97 atoms): 623 to 4,102 s each on 32 vCPUs (AMD EPYC, Intel Xeon)."]}